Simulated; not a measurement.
{"molecule": "MnCp(OH)", "what": "How (cyclopentadienyl)(hydroxo)manganese ionises, takes up an electron and breaks into ions, in the gas", "formula": "C5H6MnO", "ligands": {"Cp": "cyclopentadienyl", "OH": "hydroxo"}, "about": "Each species is calculated as one molecule in vacuum, in its lowest form found. Molecules are chosen to fill series, and some have never been made.", "series": ["The ions of MCp(OH), in the gas", "The ions of Mn(OH)X, in the gas", "The ions of MnCpX, in the gas", "The ions of MnCp₂₋ₙ(OH)ₙ, in the gas", "Ions by the loss of Cp from MCp(OH), in the gas", "Ions by the loss of X from Mn(OH)X, in the gas", "Ions by the loss of Cp from MnCpX, in the gas", "Ions by the loss of OH from MCp(OH), in the gas", "Ions by the loss of OH from Mn(OH)X, in the gas", "Ions by the loss of X from MnCpX, in the gas"], "method": {"program": "PySCF 2.15.1, with density fitting. Our own code converges most of its orbitals, by direct minimisation, moves the atoms, and does some of its sums in a faster order.", "structures": "Relaxed in ωB97X-D3(BJ) and def2-TZVP (def2-SVP on C and H past 12 atoms), with core potentials beyond Kr, and with diffuse s and p functions for an anion. Differences of its forces gave the harmonic vibrations. Hirshfeld's charges and spins rest on spherical, spin-restricted Hartree–Fock atoms in their ground configurations, with fractional fillings.", "search": "A neutral's shapes, conformers and spins were searched with the learned potential OrbMol-v2, and then with DFT. Each ion was relaxed in its likely spins, first in def2-SVP, from the neutral's structure, from forms that the potential proposed and, with up to 8 atoms, from stretched and bent ones. It's the lowest form that any start reached, even if its bonds changed. Other isomers weren't searched for, and may lie lower.", "energies": "Differences of single points on those structures, with all electrons and scalar relativity (X2C), in x2c-TZVPPall with diffuse s, p and d functions (on H, x2c-TZVPall with a diffuse s). Each electronic state is the lowest found in ωB97X-D3(BJ), and the other methods start from it. Open shells are unrestricted, and so is a singlet where that was found to lower it. The main method is ωB97M-V, whose VV10 term is added after convergence, and B2GP-PLYP is a double hybrid. Each species has the spin that is lowest in ωB97M-V, unless all three other functionals put another lower. PBE0, and r²SCAN more so, tend to spread a hole or an extra electron too widely, which makes such ions too stable. An anion counts only if it holds its electron, in ωB97M-V and at its own structure, since the energy of one that doesn't depends on the basis.", "CCSD(T)": "On BHandHLYP's determinant of the same state, in x2c-QZVPPall with diffuse s to f functions (on H, x2c-TZVPPall with diffuse s and p). The empty orbitals are cut to the natural ones with fillings over about 10⁻⁴, and MP2 adds the rest. The valence is correlated, with the outer core of groups 1 to 12 and the filled d shell of groups 13 and 14. It isn't extrapolated to a complete basis.", "shared_terms": "Every method's value includes the same spin–orbit shift, from two-component X2C with Boettger's screening, in a split-valence basis, with 30% exact and 70% non-collinear Slater exchange, whose spin part is scaled where a transition metal's spin would otherwise change. In tests that scaling itself lowered a state by up to 0.14 eV (2% of an ionisation energy), and which states had it isn't recorded. The shift can also miss much of a degenerate level's lowering, which matters most in small radicals of heavy metals. Adiabatic values and thresholds are for 0 K, with the same unscaled zero-point energies. Vertical ones have none. An affinity is positive where the anion lies below the neutral.", "neutrals_whose_search_was_refined_in_PBE0-D3(BJ)_in_dft": ["MnCp(OH)", "Cp", "MnCp", "OH"]}, "checks_against_measurements": ["On 24 measured vertical ionisation energies of transition metals' compounds (d⁰ and d¹⁰ halides and oxides, metallocenes and two carbonyls), ωB97M-V is off by a mean of 0.22 eV (2.3%), which passes the limit of 5% that was set beforehand, as do its trends. It had no case like this one, so this counts as unchecked.", "On 23 measured adiabatic ionisation energies of transition metals' compounds (small oxides, carbonyls, Cp compounds and three monofluorides), ωB97M-V is off by a mean of 0.22 eV (2.9%), which passes the limit of 5% that was set beforehand, as do its trends. It had no case like this one, so this counts as unchecked.", "On 36 measured adiabatic electron affinities of transition metals' compounds (mostly oxides and carbonyls, with only two halides), ωB97M-V is off by a mean of 0.20 eV (9.8%), which passes the limit of 12% that was set beforehand, as do its trends. It had no case like this one, so this counts as unchecked.", "On 14 measured vertical detachment energies (two thirds of them of metal halides' closed-shell anions), ωB97M-V is off by a mean of 0.13 eV (2.7%), but that is too few to judge. It gave no value for 1 more. Its mean signed error is -2.0%, and its largest is 0.22 eV. Its differences between related molecules are 17% off, and 5 of the 5 that are clearly not zero have the right sign. The other methods' mean errors are PBE0-D3(BJ) 11.1% on 14, r²SCAN-D4 15.0% on 14, B2GP-PLYP-D3(BJ) 5.4% on 14, CCSD(T) 1.2% on 14.", "On 16 measured thresholds of dissociative ionisation (of halomethanes, three hydrides and three carbonyls), ωB97M-V is off by a mean of 0.25 eV (2.1%), which passes the limit of 3% that was set beforehand, as do its trends. It had no case like this one, so this counts as unchecked.", "Vertical affinities and the other thresholds have no check of their own."], "check_of_the_search": "120 of these molecules, of up to 25 atoms, were drawn at random and calculated again from other starts, with twice the search. Of 63 main-group ones, 59 kept their ionisation energies and adiabatic affinity within 0.05 eV (about 0.5% of an ionisation energy), and in 1 a value changed by over 0.2 eV or only one search found the ion. Of 57 with a transition metal, 54 kept their ionisation energies and adiabatic affinity within 0.05 eV (about 0.5% of an ionisation energy), and in none a value changed by over 0.2 eV or only one search found the ion.", "check_in_a_second_code": "Psi4 1.11 repeated ωB97M-V's single points for 56 small molecules drawn at random, from its own first guess and with no search for the electronic state. Of 99 adiabatic ionisation energies and affinities, 88 agree within 0.02 eV (about 0.2% of an ionisation energy, or 1% of an affinity), and 9 differ by over 0.1 eV. In 8 of those Psi4's total energies are the higher, as they would be if it stopped in a higher state. The median difference is 0.3 meV. ", "doubts": ["Some of these results are doubtful; see the notes after them."], "ionisation": {"vertical_ionisation_energy": {"eV": {"ωB97M-V": 8.01, "PBE0-D3(BJ)": 7.84, "r²SCAN-D4": 7.55, "B2GP-PLYP-D3(BJ)": 8.17, "CCSD(T)": 8.1}, "agreement": "They agree on its sign, and span 0.62 eV (8% of ωB97M-V's).", "of_which_eV": {"spin–orbit": 0.0}}, "adiabatic_ionisation_energy": {"eV": {"ωB97M-V": 7.77, "PBE0-D3(BJ)": 7.63, "r²SCAN-D4": 7.34, "B2GP-PLYP-D3(BJ)": 7.98, "CCSD(T)": 7.84}, "agreement": "They agree on its sign, and span 0.64 eV (8% of ωB97M-V's).", "of_which_eV": {"zero-point": 0.02, "spin–orbit": 0.0}}, "the_ion's_relaxation_from_the_neutral's_structure_in_ωB97M-V_eV": -0.27, "the_orbital_that_is_emptied_in_ωB97M-V": {"percent_on": {"C 2p": 71, "Mn 3d": 18, "O 2p": 9}, "rms_radius_Å": 2.0, "without_that_electron_it_is_a": "quintet"}}, "attachment": {"vertical_electron_affinity": {"eV": {"ωB97M-V": 0.16, "PBE0-D3(BJ)": 0.07, "r²SCAN-D4": 0.12, "B2GP-PLYP-D3(BJ)": -0.07, "CCSD(T)": 0.09}, "agreement": "They disagree on its sign, and span 0.23 eV (144% of ωB97M-V's).", "of_which_eV": {"spin–orbit": 0.0}}, "adiabatic_electron_affinity": {"eV": {"ωB97M-V": 0.39, "PBE0-D3(BJ)": 0.27, "r²SCAN-D4": 0.31, "B2GP-PLYP-D3(BJ)": 0.21, "CCSD(T)": 0.26}, "agreement": "They agree on its sign, and span 0.18 eV (46% of ωB97M-V's).", "of_which_eV": {"zero-point": 0.05, "spin–orbit": 0.0}}, "anion's_vertical_detachment_energy": {"eV": {"ωB97M-V": 0.7, "PBE0-D3(BJ)": 0.53, "r²SCAN-D4": 0.55, "B2GP-PLYP-D3(BJ)": 0.46, "CCSD(T)": 0.58}, "agreement": "They agree on its sign, and span 0.24 eV (34% of ωB97M-V's).", "of_which_eV": {"spin–orbit": 0.0}}, "the_ion's_relaxation_from_the_neutral's_structure_in_ωB97M-V_eV": -0.18, "the_extra_electron's_orbital_in_the_relaxed_anion_in_ωB97M-V": {"percent_on": {"Mn 4s": 53, "Mn 3d": 23, "beyond the free atoms' filled and partly filled shells": 19}, "rms_radius_Å": 2.5, "without_that_electron_it_is_a": "sextet"}}, "breaking": {"a_threshold_is": "The least energy that an electron has to bring, for two parts at rest in their lowest forms. An ion can appear later than that, since no barrier or rate of breaking is calculated, and attachment happens only at the molecule's resonances, which aren't calculated either. A negative threshold means that the step gives out energy. To break a bond into neutrals or an ion pair, an electron usually has to excite the molecule first, which can take several eV more than the energy given. Only the breaks that are listed were calculated, and another, such as one within a ligand or the loss of H2 or HX, may need less.", "breaks": [{"parts": [{"species": "Mn(OH)", "name": "hydroxomanganese", "spins": {"Mn(OH)": "septet", "Mn(OH)⁺": "sextet", "Mn(OH)⁻": "sextet"}, "in_ωB97M-V_eV": {"adiabatic ionisation energy": 7.36, "adiabatic electron affinity": 1.11}}, {"species": "Cp", "name": "cyclopentadienyl radical", "spins": {"Cp": "doublet", "Cp⁺": "triplet", "Cp⁻": "singlet"}, "in_ωB97M-V_eV": {"adiabatic ionisation energy": 8.32, "adiabatic electron affinity": 1.78}}], "thresholds": [{"bond dissociation energy at 0 K": "MnCp(OH) → Mn(OH) + Cp", "eV": {"ωB97M-V": 3.34, "PBE0-D3(BJ)": 3.18, "r²SCAN-D4": 3.09, "B2GP-PLYP-D3(BJ)": 3.3, "CCSD(T)": 3.39}, "agreement": "They agree on its sign, and span 0.30 eV (9% of ωB97M-V's).", "of_which_eV": {"zero-point": -0.16, "spin–orbit": 0.0}}, {"dissociative ionisation": "e⁻ + MnCp(OH) → Mn(OH)⁺ + Cp + 2 e⁻", "eV": {"ωB97M-V": 10.7, "PBE0-D3(BJ)": 10.66, "r²SCAN-D4": 10.65, "B2GP-PLYP-D3(BJ)": 10.75, "CCSD(T)": 10.92}, "agreement": "They agree on its sign, and span 0.27 eV (3% of ωB97M-V's).", "of_which_eV": {"zero-point": -0.16, "spin–orbit": 0.0}, "dissociation_energy_of_MnCp(OH)⁺_into_these_in_ωB97M-V_eV": 2.94}, {"dissociative ionisation": "e⁻ + MnCp(OH) → Mn(OH) + Cp⁺ + 2 e⁻", "eV": {"ωB97M-V": 11.66, "PBE0-D3(BJ)": 11.43, "r²SCAN-D4": 11.29, "B2GP-PLYP-D3(BJ)": 11.48, "CCSD(T)": 11.78}, "agreement": "They agree on its sign, and span 0.49 eV (4% of ωB97M-V's).", "of_which_eV": {"zero-point": -0.09, "spin–orbit": 0.0}, "dissociation_energy_of_MnCp(OH)⁺_into_these_in_ωB97M-V_eV": 3.9}, {"dissociative attachment": "e⁻ + MnCp(OH) → Mn(OH)⁻ + Cp", "eV": {"ωB97M-V": 2.24, "PBE0-D3(BJ)": 2.36, "r²SCAN-D4": 2.35, "B2GP-PLYP-D3(BJ)": 2.36, "CCSD(T)": 2.39}, "agreement": "They agree on its sign, and span 0.15 eV (7% of ωB97M-V's).", "of_which_eV": {"zero-point": -0.17, "spin–orbit": 0.0}, "dissociation_energy_of_MnCp(OH)⁻_into_these_in_ωB97M-V_eV": 2.63}, {"dissociative attachment": "e⁻ + MnCp(OH) → Mn(OH) + Cp⁻", "eV": {"ωB97M-V": 1.56, "PBE0-D3(BJ)": 1.45, "r²SCAN-D4": 1.4, "B2GP-PLYP-D3(BJ)": 1.46, "CCSD(T)": 1.58}, "agreement": "They agree on its sign, and span 0.18 eV (12% of ωB97M-V's).", "of_which_eV": {"zero-point": -0.16, "spin–orbit": 0.0}, "dissociation_energy_of_MnCp(OH)⁻_into_these_in_ωB97M-V_eV": 1.95}, {"ion pair": "e⁻ + MnCp(OH) → Mn(OH)⁺ + Cp⁻ + e⁻", "eV": {"ωB97M-V": 8.92, "PBE0-D3(BJ)": 8.93, "r²SCAN-D4": 8.96, "B2GP-PLYP-D3(BJ)": 8.91, "CCSD(T)": 9.11}, "agreement": "They agree on its sign, and span 0.20 eV (2% of ωB97M-V's).", "of_which_eV": {"zero-point": -0.16, "spin–orbit": 0.0}}]}, {"parts": [{"species": "MnCp", "name": "(cyclopentadienyl)manganese", "spins": {"MnCp": "septet", "MnCp⁺": "sextet", "MnCp⁻": "sextet"}, "in_ωB97M-V_eV": {"adiabatic ionisation energy": 6.61, "adiabatic electron affinity": 0.77}}, {"species": "OH", "name": "hydroxyl radical", "spins": {"OH": "doublet", "OH⁺": "triplet", "OH⁻": "singlet"}, "in_ωB97M-V_eV": {"adiabatic ionisation energy": 12.98, "adiabatic electron affinity": 1.7}}], "thresholds": [{"bond dissociation energy at 0 K": "MnCp(OH) → MnCp + OH", "eV": {"ωB97M-V": 4.26, "PBE0-D3(BJ)": 4.03, "r²SCAN-D4": 4.03, "B2GP-PLYP-D3(BJ)": 4.15, "CCSD(T)": 4.21}, "agreement": "They agree on its sign, and span 0.23 eV (5% of ωB97M-V's).", "of_which_eV": {"zero-point": -0.1, "spin–orbit": 0.0}}, {"dissociative ionisation": "e⁻ + MnCp(OH) → MnCp⁺ + OH + 2 e⁻", "eV": {"ωB97M-V": 10.86, "PBE0-D3(BJ)": 10.75, "r²SCAN-D4": 10.89, "B2GP-PLYP-D3(BJ)": 10.89, "CCSD(T)": 11.02}, "agreement": "They agree on its sign, and span 0.27 eV (2% of ωB97M-V's).", "of_which_eV": {"zero-point": -0.08, "spin–orbit": 0.0}, "dissociation_energy_of_MnCp(OH)⁺_into_these_in_ωB97M-V_eV": 3.1}, {"dissociative ionisation": "e⁻ + MnCp(OH) → MnCp + OH⁺ + 2 e⁻", "eV": {"ωB97M-V": 17.23, "PBE0-D3(BJ)": 16.98, "r²SCAN-D4": 17.02, "B2GP-PLYP-D3(BJ)": 17.08, "CCSD(T)": 17.13}, "agreement": "They agree on its sign, and span 0.25 eV (1% of ωB97M-V's).", "of_which_eV": {"zero-point": -0.14, "spin–orbit": 0.0}, "dissociation_energy_of_MnCp(OH)⁺_into_these_in_ωB97M-V_eV": 9.47}, {"dissociative attachment": "e⁻ + MnCp(OH) → MnCp⁻ + OH", "eV": {"ωB97M-V": 3.49, "PBE0-D3(BJ)": 3.5, "r²SCAN-D4": 3.72, "B2GP-PLYP-D3(BJ)": 3.39, "CCSD(T)": 3.57}, "agreement": "They agree on its sign, and span 0.33 eV (9% of ωB97M-V's).", "of_which_eV": {"zero-point": -0.11, "spin–orbit": 0.0}, "dissociation_energy_of_MnCp(OH)⁻_into_these_in_ωB97M-V_eV": 3.88}, {"dissociative attachment": "e⁻ + MnCp(OH) → MnCp + OH⁻", "eV": {"ωB97M-V": 2.55, "PBE0-D3(BJ)": 2.45, "r²SCAN-D4": 2.41, "B2GP-PLYP-D3(BJ)": 2.41, "CCSD(T)": 2.43}, "agreement": "They agree on its sign, and span 0.14 eV (5% of ωB97M-V's).", "of_which_eV": {"zero-point": -0.1, "spin–orbit": 0.0}, "dissociation_energy_of_MnCp(OH)⁻_into_these_in_ωB97M-V_eV": 2.94}, {"ion pair": "e⁻ + MnCp(OH) → MnCp⁺ + OH⁻ + e⁻", "eV": {"ωB97M-V": 9.16, "PBE0-D3(BJ)": 9.17, "r²SCAN-D4": 9.28, "B2GP-PLYP-D3(BJ)": 9.15, "CCSD(T)": 9.24}, "agreement": "They agree on its sign, and span 0.13 eV (1% of ωB97M-V's).", "of_which_eV": {"zero-point": -0.07, "spin–orbit": 0.0}}]}], "notes": ["In ωB97M-V the lowest dissociative ionisation here is e⁻ + MnCp(OH) → Mn(OH)⁺ + Cp + 2 e⁻, at 10.70 eV. It's the lowest in the other methods too.", "In ωB97M-V the lowest dissociative attachment here is e⁻ + MnCp(OH) → Mn(OH) + Cp⁻, at 1.56 eV. It's the lowest in the other methods too."]}, "structures": [{"species": "MnCp(OH)", "spin": "sextet", "⟨S²⟩_in_ωB97M-V": 8.76, "in_ωB97X-D3(BJ)": {"parts": [{"part": "Mn", "count": 1, "Hirshfeld_charge_e": 0.45, "Hirshfeld_spin": 4.6}, {"part": "Cp", "count": 1, "distances_Å": {"Mn–C": [2.354, 2.358, 2.361, 2.366, 2.366]}, "Hirshfeld_charge_e": -0.14, "Hirshfeld_spin": 0.25}, {"part": "OH", "count": 1, "distances_Å": {"Mn–O": 1.847}, "Hirshfeld_charge_e": -0.31, "Hirshfeld_spin": 0.15}], "angles_degrees": {"Cp–Mn–O": [174]}, "zero_point_energy_eV": 2.605, "atoms_Å": "Mn 0.000 0.000 0.000; C 1.941 -1.249 0.485; C 1.561 -0.557 1.671; C 0.296 -1.061 2.088; C -0.107 -2.061 1.158; C 0.910 -2.178 0.169; H 2.869 -1.108 -0.070; H 2.149 0.204 2.186; H -0.259 -0.748 2.974; H -1.026 -2.647 1.205; H 0.906 -2.869 -0.675; O -0.972 1.160 -1.059; H -0.770 2.074 -1.267"}}, {"species": "MnCp(OH)⁺", "spin": "quintet", "⟨S²⟩_in_ωB97M-V": 6.27, "spins_relaxed": ["singlet", "triplet", "quintet", "septet"], "electronic_energies_of_other_low_spins_over_this_one_eV": {"triplet": {"ωB97M-V": 0.5, "PBE0-D3(BJ)": 0.58, "r²SCAN-D4": 0.29, "B2GP-PLYP-D3(BJ)": 0.42}}, "starts_relaxed": {"by the learned potential": 70, "by DFT": 8}, "in_ωB97X-D3(BJ)": {"parts": [{"part": "Mn", "count": 1, "Hirshfeld_charge_e": 0.64, "Hirshfeld_spin": 4.01}, {"part": "Cp", "count": 1, "distances_Å": {"Mn–C": [2.184, 2.271, 2.271, 2.272, 2.312]}, "Hirshfeld_charge_e": 0.48, "Hirshfeld_spin": -0.16}, {"part": "OH", "count": 1, "distances_Å": {"Mn–O": 1.742}, "Hirshfeld_charge_e": -0.12, "Hirshfeld_spin": 0.16}], "angles_degrees": {"Cp–Mn–O": [150]}, "zero_point_energy_eV": 2.625, "atoms_Å": "Mn 0.000 0.000 0.000; C -0.124 2.196 -0.712; C -1.290 1.868 -0.030; C -0.910 1.478 1.327; C 0.499 1.659 1.468; C 0.996 2.031 0.204; H -0.047 2.508 -1.755; H -2.307 1.865 -0.425; H -1.602 1.163 2.111; H 1.083 1.479 2.372; H 2.045 2.212 -0.046; O -0.679 -1.602 -0.089; H -0.903 -2.365 0.453"}}, {"species": "MnCp(OH)⁻", "spin": "quintet", "⟨S²⟩_in_ωB97M-V": 6.48, "spins_relaxed": ["singlet", "triplet", "quintet", "septet"], "electronic_energies_of_other_low_spins_over_this_one_eV": {"septet": {"ωB97M-V": 0.48, "PBE0-D3(BJ)": 0.22, "r²SCAN-D4": 0.21, "B2GP-PLYP-D3(BJ)": 0.16}}, "starts_relaxed": {"by the learned potential": 52, "by DFT": 7}, "in_ωB97X-D3(BJ)": {"parts": [{"part": "Mn", "count": 1, "Hirshfeld_charge_e": -0.03, "Hirshfeld_spin": 3.92}, {"part": "Cp", "count": 1, "distances_Å": {"Mn–C": [2.407, 2.445, 2.566, 2.621, 2.69]}, "Hirshfeld_charge_e": -0.56, "Hirshfeld_spin": 0.04}, {"part": "OH", "count": 1, "distances_Å": {"Mn–O": 1.884}, "Hirshfeld_charge_e": -0.42, "Hirshfeld_spin": 0.04}], "angles_degrees": {"Cp–Mn–O": [147]}, "zero_point_energy_eV": 2.558, "atoms_Å": "Mn 0.000 0.000 0.000; C 1.367 2.136 -0.662; C -0.035 2.296 -0.838; C -0.643 2.275 0.451; C 0.388 2.103 1.418; C 1.625 2.016 0.728; H 2.111 2.082 -1.460; H -0.552 2.427 -1.790; H -1.707 2.398 0.661; H 0.249 2.033 2.499; H 2.601 1.842 1.185; O 0.575 -1.792 0.104; H -0.143 -2.385 -0.148"}}], "notes_on_the_results": {"doubts": ["In the reference determinant of B2GP-PLYP-D3(BJ), MnCp(OH)⁺ is a mixture of spins (⟨S²⟩ is 6.64, against 6.00 for a pure quintet), which makes B2GP-PLYP-D3(BJ) less sure.", "In the reference determinant of CCSD(T), MnCp(OH)⁻ is a mixture of spins (⟨S²⟩ is 6.74, against 6.00 for a pure quintet), which makes CCSD(T) and B2GP-PLYP-D3(BJ) less sure.", "In ωB97M-V, MnCp(OH)⁺ at the neutral's structure is a mixture of spins (⟨S²⟩ is 6.50, against 6.00 for a pure quintet), and no energy is corrected for that.", "In the reference determinant of CCSD(T), MnCp(OH)⁻ at the neutral's structure is a mixture of spins (⟨S²⟩ is 6.87, against 6.00 for a pure quintet), which makes CCSD(T) and B2GP-PLYP-D3(BJ) less sure.", "In B2GP-PLYP-D3(BJ), MnCp(OH)⁻ at the neutral's structure slid away from the electronic state that it started in."]}, "run_times": ["ωB97X-D3(BJ) relaxations of a neutral species, with its vibrations, and its single points in four functionals and with spin–orbit coupling, and its ions at that structure, its Hartree–Fock orbitals and its dipole in small fields, in PySCF, 2 runs (11 to 13 atoms): 827 to 854 s each on 8 vCPUs (AMD EPYC).", "CCSD(T) in a quadruple-zeta basis, in PySCF, 6 runs (13 atoms): 2,055 to 4,639 s each on 32 vCPUs (AMD EPYC, Intel Xeon).", "search over the ions' shapes, conformers and spins, with the learned potential OrbMol-v2, 4 runs (3 to 13 atoms): 28 to 127 s each on 4 vCPUs (AMD EPYC).", "ωB97X-D3(BJ) relaxations of a cation, with its vibrations, and its single points in four functionals and with spin–orbit coupling, in PySCF, 2 runs (11 to 13 atoms): 729 to 1,754 s each on 8 vCPUs (AMD EPYC).", "ωB97X-D3(BJ) relaxations of an anion, with its vibrations, and its single points in four functionals and with spin–orbit coupling, in PySCF, 2 runs (11 to 13 atoms): 1,342 to 1,344 s each on 8 vCPUs (AMD EPYC, Intel Xeon).", "search over shapes, conformers and spins, with the learned potential OrbMol-v2 (3 atoms): 13 s on 4 vCPUs (AMD EPYC).", "ωB97X-D3(BJ) relaxations of a neutral species, with its vibrations, and its single points in four functionals and with spin–orbit coupling, and its ions at that structure, its Hartree–Fock orbitals and its dipole in small fields, in PySCF, 3 runs (2 to 10 atoms): 21 to 519 s each on 4 vCPUs (AMD EPYC).", "CCSD(T) in a quadruple-zeta basis, in PySCF, 6 runs (3 to 10 atoms): 46 to 487 s each on 8 vCPUs (AMD EPYC, Intel Xeon).", "ωB97X-D3(BJ) relaxations of a cation, with its vibrations, and its single points in four functionals and with spin–orbit coupling, in PySCF, 3 runs (2 to 10 atoms): 16 to 537 s each on 4 vCPUs (AMD EPYC).", "ωB97X-D3(BJ) relaxations of an anion, with its vibrations, and its single points in four functionals and with spin–orbit coupling, in PySCF, 3 runs (2 to 10 atoms): 16 to 441 s each on 4 vCPUs (AMD EPYC).", "CCSD(T) in a quadruple-zeta basis, in PySCF, 6 runs (11 atoms): 1,083 to 2,750 s each on 16 vCPUs (AMD EPYC).", "CCSD(T) in a quadruple-zeta basis, in PySCF, 3 runs (2 atoms): 8 s each on 4 vCPUs (AMD EPYC)."]}